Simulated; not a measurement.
{"formula": "LiPdF5", "space_group": "C2/c", "property": "band gap", "method": {"name": "HSE06, without phonons or spin–orbit coupling, but for the values that name the coupling", "program": "dft", "known_error": "We have no test on such crystals, and in our tests on nine compounds of Pd, Pt or Ir without moments, none an oxide, fluoride or chloride, HSE06 missed the measured gap by 0.3 eV on average, either way."}, "notes": ["Coordinates of k are in the reciprocal axes of the conventional cell."], "structure": {"cell": {"a": 7.682, "b": 7.54, "c": 7.304, "beta": 118.51}, "sites": [["Li", "4e", 0, 0.3977, 0.25], ["Pd", "4a", 0, 0, 0], ["F", "4e", 0, 0.9086, 0.25], ["F", "8f", 0.0508, 0.2404, 0.4631], ["F", "8f", 0.2227, 0.4561, 0.8452]], "relaxed_in": "r²SCAN", "starting_structure": "a calculated one from the Alexandria database"}, "values": {"band_gap_eV": 2.42, "gap_type": "direct", "valence_top_at": "zone-boundary point k = (0, 1, 0)", "conduction_bottom_at": "zone-boundary point k = (0, 1, 0)", "least_direct_gap_eV": 2.42, "band_gap_with_spin_orbit_eV": 2.43}, "ground_state": {"method": "r²SCAN", "program": "dft", "energy_above_hull_meV_per_atom": 47, "band_gap_eV": 0.77, "magnetic_order": "none"}, "notes_on_the_results": {"notes": ["The gap with spin–orbit coupling is HSE06's, plus the 0.01 eV that the coupling adds to the gap in r²SCAN on this structure."]}, "run_times": {"this_property": ["HSE06 single point with band energies (14 atoms, 75 k-points, bands at 5 k-points): 24 s on 16 vCPUs (Intel Xeon).", "r²SCAN+SOC single point with band energies (14 atoms, 75 k-points, with a search for the band edges over many further k-points): 13 s on 16 vCPUs (Intel Xeon).", "Together these used 9.9 vCPU-minutes.", "Of these, the runs added for a study of the band edges with spin–orbit coupling (methods run: r²SCAN+SOC) used 3.5 vCPU-minutes.", "A calculation may also rest on runs that weren't added for it."]}}